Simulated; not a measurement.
{"formula": "AuPO4", "space_group": "C2/c", "property": "effective masses", "method": {"name": "r²SCAN without spin–orbit coupling or phonons, as the bare bands' conductivity masses, averaged over each edge's carriers at 300 K", "program": "The DFT code and BoltzTraP2 26.3.1"}, "notes": ["A carrier's mass is the harmonic mean over directions.", "The distance to the next band is the least at one k-point, among the states within 0.1 eV of the edge.", "Spin–orbit coupling on its heavy atoms can change the masses markedly.", "Coordinates of k are in the reciprocal axes of the conventional cell.", "The remaining notes are on the crystal's structure and ground state.", "In our tests on compounds of Rh, Ir, Pd, Pt or Au with oxygen or a halogen, the gap in r²SCAN was typically 30 to 50% narrower than HSE06's, which may itself be too wide."], "caution": "Some of these results are doubtful; see the notes after them.", "structure": {"cell": {"a": 7.725, "b": 5.753, "c": 7.726, "beta": 97.77}, "sites": [["Au", "4c", 0.25, 0.25, 0], ["P", "4e", 0, 0.0757, 0.25], ["O", "8f", 0.0204, 0.2264, 0.0882], ["O", "8f", 0.1694, 0.0686, 0.7859]], "relaxed_in": "r²SCAN", "starting_structure": "a calculated one from the Materials Project"}, "values": {"electron_mass_mₑ": 5.0, "electron_masses_by_direction_mₑ": {"along c": 3.8, "along b": 4.3, "normal to the bc plane": 9.2}, "electron_density_of_states_mass_mₑ": 5.6, "effective_density_of_conduction_states_at_300_K_per_cm3": 3.4e+20, "conduction_bottom_at": "zone-boundary point k = (1, 0, 0)", "distance_to_the_next_conduction_band_eV": 0.27, "hole_mass_mₑ": 2.6, "hole_masses_by_direction_mₑ": {"at 36° from c": 1.3, "at 36° from the normal to the bc plane": 3.3, "along b": 16}, "hole_density_of_states_mass_mₑ": 5.8, "effective_density_of_valence_states_at_300_K_per_cm3": 3.5e+20, "valence_top_at": "zone-boundary point k = (1, 0, 0)", "distance_to_the_next_valence_band_eV": 0.12}, "ground_state": {"method": "r²SCAN", "program": "dft", "energy_above_hull_meV_per_atom": 0, "magnetic_order": "none"}, "notes_on_the_results": {"notes": ["With spin–orbit coupling the valence top is at Γ, so the holes' masses may differ from these."], "on_the_method": {"known_error": "We have no test on bands as narrow as its electrons', whose masses depend strongly on the functional, and whose real carriers often hop as small polarons."}}, "run_times": {"this_property": ["r²SCAN single point with band energies (12 atoms, 63 k-points, bands at 82 k-points): 11 s on 4 vCPUs (AMD EPYC).", "r²SCAN single point with band energies, 4 runs (12 atoms, 63 k-points): from 7 s (bands at 302 k-points) to 11 s (bands at 320 k-points) on 16 vCPUs (AMD EPYC), summing to 35 s.", "BoltzTraP2, band interpolation and Boltzmann transport (12 atoms, 6 bands, 612 irreducible k-points): 10 s on 4 vCPUs (Intel Xeon).", "Together these used 11 vCPU-minutes."]}}